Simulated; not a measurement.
{"property": "adsorption energy", "adsorbate": "CHF3", "adsorbate_name": "trifluoromethane", "adsorbate_formula": "CHF3", "surface": "bare Pt(111)", "series": ["Adsorption of the fluoromethanes on bare Pt(111), changing the number of F", "Adsorption of compounds of C on bare Pt(111), changing the ligands", "Adsorption of CHF3 on the close-packed faces of bare metals, changing the metal"], "definition": "The energy of the slab with one adsorbate, less those of the relaxed clean slab and the free adsorbate, so that a negative one means binding. It has no zero-point, thermal or spin–orbit term.", "method": "Plane-wave PAW DFT, with a dipole correction and Gaussian smearing of 0.2 eV, extrapolated to none. r²SCAN+rVV10 relaxed the slabs at a cutoff of 570 eV with a Γ-centred 3×3 mesh. rev-vdW-DF2 and vdW-DF2 each relaxed the lowest structure and its references again, with no search of its own (so a looser form may be lower in it) and with the slab scaled to its own lattice, at 510 eV (570 for vdW-DF2). The free adsorbate is in a box, at Γ with 0.01 eV of smearing. The DFT code's cutoffs are the middle of a smooth edge, and its single points have its search for lower electronic states. The slab's runs have no spin.", "slab": "The slab was cut from the bulk crystal, with 4 atomic layers. The lowest 2 are held at the bulk's places. Its cell has 64 Pt, and one adsorbate on one side, which is 0.94 per nm².", "search": "The learned potential PET-MAD with D3 and another learned potential proposed poses from 208 starts and 48 further moves. DFT took a few steps in 10 trials, and went on to relax 4. The search was for the whole molecule, and didn't look for its reactions, whose products may lie much lower. Starts were put in contact, so a barrier may lie between the gas and a structure here.", "known_errors": "Against 16 measured energies of NH₃ and small organic molecules on Cu, Ag, Au and Pt, r²SCAN+rVV10 failed our check. It missed them by 0.22 eV on average (31% of their mean), always binding too strongly, and changes between like cases by 0.22 eV (42%). The other methods' errors in the energies were 11% in rev-vdW-DF2, 34% in vdW-DF2 and 55% in RPBE (4 cases). None of those adsorbates had F. Against the RPA on its own structures, on Cu, Ru, Mo and TiN, r²SCAN+rVV10 bound molecules more strongly by 0.42 eV on average (44%, in 38 cases), and atoms and radicals by 0.45 eV (12%, in 17). rev-vdW-DF2 did so by 21% and 13%. In 70 random cases, two searches that were at least as thorough as this one differed by over 0.05 eV in five (by up to 1.2 eV, or about 50%), and in a sixth only one of them found a minimum with the molecule whole. So a lower structure is missed in a few per cent or more. In 25 cases, 1.3 to 2 times the area moved the energy by 0.02 eV on average (1%), and 0.19 at most. On ten metallic faces two more held layers moved CO's and O's energies by 0.06 eV on average (2%), and by 0.13 at most.", "notes": ["The energies here count from the unsheared slab, with the crystal's own stacking."], "adsorption_energy_eV": {"r²SCAN+rVV10": -0.3, "rev-vdW-DF2": -0.19, "vdW-DF2": -0.2}, "agreement": "The 3 functionals agree on the sign. They span 0.11 eV, or 37% of r²SCAN+rVV10's value.", "in_r²SCAN+rVV10": {"geometry": {"about": "A bond here is a distance within 0.4 Å of the sum of two covalent radii, or 0.3 Å with H.", "binding": "No atom of it is within bonding distance of the surface, and it has no ordinary hydrogen bond.", "pair_that_comes_nearest_to_a_bond_ang": {"adsorbate H to surface Pt": 2.76}, "height_of_its_lowest_F_over_the_outermost_Pt_ang": 3.1, "its_most_changed_bonds_free_and_adsorbed_ang": {"C–H": [[1.091, 1.096]], "C–F": [[1.338, 1.333], [1.338, 1.343], [1.339, 1.343]]}, "largest_move_in_the_slab_but_for_H_ang": {"Pt": 0.01}, "shortest_distance_to_its_periodic_images_ang": 8.93}, "parts_of_the_energy_eV": {"straining_the_slab": 0.0, "straining_the_adsorbate": 0.0, "joining_the_two_in_those_shapes": -0.3}, "rVV10's_term_within_the_whole_eV": -0.2, "bader_charges_e": {"net_on_the_adsorbate's_atoms": -0.03}, "dipole_of_the_free_adsorbate_debye": 1.56, "work_function_clean_and_covered_eV": [5.82, 5.99], "d_band_centre_of_the_clean_site_from_the_fermi_level_eV": {"Pt": -2.36}, "vibrations": {"about": "Harmonic and unscaled. The slab is fixed. Modes against the surface are rough, and those under 100 cm⁻¹ aren't listed.", "free_per_cm": [3102, 1376, 1375, 1133, 1128, 1125, 696, 503, 503], "adsorbed_per_cm": [3031, 1363, 1358, 1142, 1106, 1091, 693, 503, 501], "change_of_zero_point_energy_on_adsorption_eV": 0.0}, "structure": {"about": "In Å, from the slab's nearest atom, with z along the outward normal.", "cell_ang": [[11.102, 0.0, 0.0], [-5.551, 9.615, 0.0], [0.0, 0.0, 24.0]], "adsorbate": ["C -0.02 -1.49 3.34", "H -0.03 -0.60 2.69", "F -0.03 -1.15 4.63", "F 1.08 -2.22 3.10", "F -1.09 -2.26 3.10"], "nearest_atoms_of_the_slab": ["Pt 0.00 0.00 0.00", "Pt -1.39 -2.41 0.00", "Pt 1.39 -2.41 0.00", "Pt -2.78 0.00 0.00", "Pt 2.78 0.00 0.00", "Pt 0.00 -4.81 0.00", "Pt -1.39 2.40 0.00", "Pt 1.39 2.40 0.00", "Pt -2.78 -4.81 0.00", "Pt -4.17 -2.41 0.00"]}}, "as_the_other_functionals_relaxed_it": {"rev-vdW-DF2": {"lattice_longer_by_percent": 0.7, "distance_from_its_H_to_Pt_ang": 2.79}, "vdW-DF2": {"lattice_longer_by_percent": 4.9, "distance_from_its_H_to_Pt_ang": 3.07}}, "orbital_levels_from_the_vacuum_eV": {"about": "An empty level within 1.2 eV of the vacuum is left out.", "r²SCAN+rVV10": {"free_adsorbate": {"highest_filled": -9.95}}}, "runs_below": "They are those on the slab with its adsorbate, and any that ran out of memory. The references' had like inputs, and are left out with their warnings. The first steps were stopped after six on purpose, which the DFT code can call a failure.", "run_times": ["relaxations with a learned potential, and not DFT (69 atoms): 16 s on one shared H100.", "search for poses with the learned potential PET-MAD-S 1.6.0 and D3 (69 atoms): 948 s on 16 vCPUs (AMD EPYC).", "r²SCAN+rVV10 first steps from several poses in the DFT code, 3 runs (69 atoms): 2,063 to 3,509 s each on 8 vCPUs (Intel Xeon).", "r²SCAN+rVV10 relaxation, 3 runs (69 atoms): 160 to 1,521 s each on 8 vCPUs (AMD EPYC, Intel Xeon).", "r²SCAN+rVV10 forces at displaced structures, for vibrations, in the DFT code (69 atoms): 10,108 s on 8 vCPUs (Intel Xeon).", "r²SCAN+rVV10 single point, 3 runs (69 atoms): 405 to 1,230 s each on 8 vCPUs (AMD EPYC, Intel Xeon).", "rev-vdW-DF2 relaxation (69 atoms): 549 s on 8 vCPUs (AMD EPYC).", "rev-vdW-DF2 single point (69 atoms): 162 s on 8 vCPUs (Intel Xeon).", "vdW-DF2 relaxation (69 atoms): 532 s on 8 vCPUs (Intel Xeon).", "vdW-DF2 single point (69 atoms): 142 s on 8 vCPUs (Intel Xeon)."]}